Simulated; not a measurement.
{"film": "amorphous In–Ga–Zn oxide (In:Ga:Zn = 1:2:1)", "defect": "an added O₂ molecule", "series": "O₂ molecules in amorphous In–Ga–Zn oxide (In:Ga:Zn = 1:2:1), from site to site", "method": "Plane-wave PAW DFT in our DFT code, at the one k-point (¼, ¼, ¼) and at the film's own fixed lattice. r²SCAN found the structures, with the middle of a smooth cutoff at 330 eV in the searches and then at 540 eV. HSE06, DD-PBE0 and HISS are single points at those structures, at 510 eV. DD-PBE0 has 1/ε∞ = 0.287 of exact exchange, by the film's calculated ε∞, and HISS is a double range-separated hybrid. An even number of electrons was relaxed without spin, and then tested for a lower magnetic state in r²SCAN, but not in the hybrids. \"HSE06, relaxed\" is no single point, but has each structure converged again in HSE06. At each charge DFT relaxed starting structures about the site. Where a first round of those gave a form of the wanted sort, with an even number of electrons, a learned potential proposed more. The lowest form of that sort was taken, which needn't be the lowest in the cell. Where hops were searched, it then settled, step by step, into any lower minimum that it reaches with its charge kept, either over less than 0.2 eV or, if that minimum is no hop away, by a way no higher than its lowest hop. The film wasn't annealed about it. The two added O stay bonded: as a molecule at 0, a superoxide at −1 and a peroxide at −2. Unlike other even forms, the molecule was relaxed with spin, as a triplet, and has to keep at least 1.4 of its spin of 2 on its own atoms. Two separate added O may lie lower, and so may the charge −4, as two oxide ions. The first starts lay within about 3.5 Å of the chosen O, and were followed wherever they relaxed to. No dispersion correction was added, which would lower a molecule's energy in the film. Its turning and rattling are treated as harmonic vibrations, which is crude in a wide void. A formation energy has the Fermi level at the same method's conduction edge, counts O from ½O₂ at rest, and has Kumagai and Oba's correction for a charge's images. A level (q/q′) is the Fermi level at which those charges' lowest forms tie. Unless they say otherwise, levels are counted from the same method's conduction edge in the perfect cell, with its atoms at rest, so a positive one is in the band. The valence edge is that cell's highest filled level, and a level under it means that the holes would rather be in the band. Two charges' forms may lie at different places, and what is calculated from both then includes the energy of that move. The edges are from a 2×2×2 mesh through Γ. Electrons that spread over more than a quarter of the atoms are the band's, and give no value. Atoms' charges and spins, lengths and harmonic wavenumbers are r²SCAN's, the last with all but the defect's own atoms held. A free energy adds the ideal gases, those atoms' modes and an O₂'s spin states, less the chosen O's three modes for each O of the film that those atoms include or replace, and no other change in the film's vibrations or edges. To see whether the glass itself had relaxed, each of r²SCAN's forms was undone and relaxed, which can miss a gain. A form one hop away wasn't, and may include one. It's the end of a hop that was recorded, and others may end lower. In, Ga and Zn count as bonded to O, F or N within 2.65, 2.35 and 2.5 Å, and to Cl within 0.35 more. Two anions are bonded within 2.1 Å, or 2.3 with Cl. A metal's count of O leaves out an added O₂. Its bond to O is broken or made if it passes that length by 0.15 Å on both sides. Coordinates are in Å from the middle of the defect's anions, or from the O that has most of a lone hole, as are a form's distances to the chosen site and to other forms. The film's change leaves out any atom that is added or taken out, with its bonds.", "film's_making": "The film is modelled by 8 cubic, periodic and stoichiometric cells of 171 atoms, with no surface and no hydrogen of their own. A learned potential cooled each from a melt, at 10 K/ps from 1,900 to 700 K, at no pressure. r²SCAN relaxed the cells to zero pressure, though a cube keeps a shear stress of about 1 GPa, and aged them: it put a vacancy (neutral, and +2) or a proton at each O, or a hydride beside each metal atom, relaxed, undid that and relaxed again, and kept any form that was over 0.04 eV lower with no O–O or metal–metal bond. A wider search can still find lower ones. A sputtered or ALD film isn't made so, and its structure may differ.", "known_errors": "At 30 sites of ten such defects in three compositions, r²SCAN's search was repeated with up to twice the starts and other random shakes. Of their 55 forms, 51 kept their energy within 0.05 eV. The other four differed by 0.3 to 0.5 eV (20 to 35% of r²SCAN's mean gap), two each way, so a search can miss a lower form. In cells four times as large, relaxed again in r²SCAN at the lower cutoff and with no new search, 55 formation energies moved by 0.13 eV, and 39 levels by 0.12 (root mean squares; both about 9% of that gap). Those of charged added O, of two holes and of two trapped electrons moved by up to 0.5. At the same structures, 16 r²SCAN levels differed in VASP by 0.04 eV, and 47 formation energies by 0.08 (root mean squares; 3 and 6% of that gap). From each method's conduction edge, 27 two-electron levels of added O, and of N, F or Cl in an O's place, lay on average 0.60 eV higher in r²SCAN than in the RPA with G₀W₀'s edge, and 0.42 higher in HSE06 (20 and 14% of G₀W₀'s gap). DD-PBE0's and HISS's differed from the RPA's by 2 and 4% of it (root mean squares).", "lab_check": "No energy or level of this defect in an amorphous film was compared with a measurement, so those and their trends with composition are unchecked. We found no sound measured energy of a peroxide of In, Ga or Zn. In crystals, the enthalpies of making Li₂O₂, SrO₂ and BaO₂ from their metals' oxides and O₂ were compared with measured ones, at 298 K and with r²SCAN's harmonic modes. HSE06's were too high by 0.29 eV for each added O (a root mean square; 49% of their size), which misses our bar of 0.2 eV, DD-PBE0's by 49%, HISS's by 41% and r²SCAN's by 27%. HSE06's changes between metals were off by 17% of the measured changes, within our bar of 50%. HSE06's gap of amorphous InGaZnO₄ is 21% under measured ones, and DD-PBE0's and HISS's are 8 to 9% over.", "cell": {"atoms": "In18 Ga36 Zn18 O99", "side_Å": 12.86, "film's_density_g/cm³": 5.66}, "site": "cell 1, site 104, an O that was chosen beside its cell's widest void", "cell's_gap_eV": {"r²SCAN": 1.49, "HSE06": 2.67, "DD-PBE0": 3.74, "HISS": 3.58, "HSE06, relaxed": 2.74}, "calculated_static_permittivity_in_the_correction": 12.2, "charges": [{"charge": "0", "starting_structures": "28, of which 3 shared their charge with a band, or had another spin on the molecule", "it_is": "a triplet O₂ molecule", "bonds": ["O–O at 1.209 Å"], "its_anions": [{"atom": "O", "its_metals_(and_how_many_O_each_has)": "none", "Bader_charge_e": -0.02, "spin": 0.95}, {"atom": "O", "its_metals_(and_how_many_O_each_has)": "none", "Bader_charge_e": -0.09, "spin": 0.88}], "from_the_chosen_site_Å": 2.22, "film's_change": {"furthest_move": "O by 0.41 Å"}, "atoms_within_3.5_Å_xyz": "O -0.17 0.52 -0.26; O 0.17 -0.52 0.26; O 2.26 1.19 0.73; O -0.71 1.86 1.79; O -0.64 -1.26 -2.29; Ga -1.10 -2.52 -0.88; O -2.59 -1.19 -0.66; Ga 1.02 -0.75 -2.80; Ga -2.20 -0.23 -2.24; O 0.32 -0.83 3.03; Ga -0.99 0.52 2.98; In 2.15 2.05 -1.15; O -0.93 -2.89 1.00; Zn 2.99 -0.61 1.00; O 1.08 1.10 -2.86; O -2.11 1.61 -1.94; O 2.59 -1.19 -1.91; In 1.12 2.86 1.68", "its_own_atoms'_wavenumbers_cm⁻¹": [1551, 227, 204, 153, 140, 84], "formation_energy_eV": {"r²SCAN": 0.61, "HSE06": 1.04, "DD-PBE0": 1.02, "HISS": 0.97, "HSE06, relaxed": 1.03}, "to_add_for_a_free_energy_eV": {"against": "0.2 bar of O₂", "100 °C": 0.64, "250 °C": 0.87}}, {"charge": "−1", "starting_structures": "14", "it_is": "a superoxide ion", "bonds": ["O–O at 1.314 Å"], "its_anions": [{"atom": "O", "its_metals_(and_how_many_O_each_has)": "Ga at 2.14 Å (4 O), In at 2.39 Å (5 O)", "Bader_charge_e": -0.45, "spin": 0.41}, {"atom": "O", "its_metals_(and_how_many_O_each_has)": "Ga at 2.23 Å (5 O)", "Bader_charge_e": -0.33, "spin": 0.52}], "from_the_chosen_site_Å": 2.27, "film's_change": {"furthest_move": "O by 0.61 Å", "move_over_0.5_Å": "2 O", "bonds_made": "1 Zn–O"}, "its_own_atoms'_wavenumbers_cm⁻¹": [1212, 467, 290, 240, 176, 151], "highest_filled_Kohn–Sham_level,_where_it's_over_the_valence_edge_and_lies_at_the_defect,_from_the_conduction_edge_eV": {"r²SCAN": -1.11, "HSE06": -2.3, "DD-PBE0": -3.39, "HISS": -3.35, "HSE06, relaxed": -2.18}, "formation_energy_eV": {"r²SCAN": 0.05, "HSE06": 0.26, "DD-PBE0": -0.21, "HISS": -0.22, "HSE06, relaxed": 0.22}, "of_which_the_images'_correction_in_r²SCAN_eV": 0.1, "to_add_for_a_free_energy_eV": {"against": "0.2 bar of O₂", "100 °C": 0.71}}, {"charge": "−2", "starting_structures": "40", "it_is": "a peroxide ion", "bonds": ["O–O at 1.472 Å"], "its_anions": [{"atom": "O", "its_metals_(and_how_many_O_each_has)": "Ga at 2.05 Å (4 O), In at 2.29 Å (5 O)", "Bader_charge_e": -0.69}, {"atom": "O", "its_metals_(and_how_many_O_each_has)": "Ga at 1.95 Å (3 O), Ga at 2.14 Å (5 O)", "Bader_charge_e": -0.73}], "from_the_chosen_site_Å": 2.33, "film's_change": {"furthest_move": "Ga by 1.38 Å", "move_over_0.5_Å": "1 Ga and 4 O", "bonds_broken": "2 Ga–O", "bonds_made": "1 Ga–O and 1 Zn–O"}, "its_own_atoms'_wavenumbers_cm⁻¹": [879, 538, 429, 356, 297, 243], "highest_filled_Kohn–Sham_level,_where_it's_over_the_valence_edge_and_lies_at_the_defect,_from_the_conduction_edge_eV": {"r²SCAN": -1.05, "HSE06": -2.2, "DD-PBE0": -3.28, "HSE06, relaxed": -2.08}, "formation_energy_eV": {"r²SCAN": -0.22, "HSE06": -0.14, "DD-PBE0": -1.03, "HISS": -0.98, "HSE06, relaxed": -0.22}, "of_which_the_images'_correction_in_r²SCAN_eV": 0.42, "to_add_for_a_free_energy_eV": {"against": "0.2 bar of O₂", "100 °C": 0.78}}], "between_the_charges'_forms_in_r²SCAN_Å": {"0 and −1": 0.6, "0 and −2": 0.6, "−1 and −2": 0.1}, "levels_from_the_conduction_edge_eV": {"(0/−2)": {"r²SCAN": -0.42, "HSE06": -0.59, "DD-PBE0": -1.03, "HISS": -0.98, "HSE06, relaxed": -0.62}, "(0/−1)": {"r²SCAN": -0.56, "HSE06": -0.79, "DD-PBE0": -1.23, "HISS": -1.19, "HSE06, relaxed": -0.81}, "(−1/−2)": {"r²SCAN": -0.27, "HSE06": -0.4, "DD-PBE0": -0.83, "HISS": -0.76, "HSE06, relaxed": -0.43}}, "correlation_energy_U,_the_second_electron's_level_less_the_first's_eV": {"r²SCAN": 0.28, "HSE06": 0.39, "DD-PBE0": 0.4, "HISS": 0.43, "HSE06, relaxed": 0.38}, "stablest_of_these_charges_at_the_conduction_edge,_before_any_hop": {"r²SCAN": "−2", "HSE06": "−2", "DD-PBE0": "−2", "HISS": "−2", "HSE06, relaxed": "−2"}, "those_methods_agree_on_it": true, "note_on_the_runs": "A run of rough relaxations has up to four, with the time of all and the steps of the longest.", "run_times": ["rough r²SCAN relaxations of a search, in our DFT code, 8 runs (171 to 173 atoms): 63 to 4,091 s each on 8 vCPUs (AMD EPYC, Intel Xeon).", "rough r²SCAN relaxations of a search, in our DFT code, 28 runs (171 to 173 atoms): 75 to 1,855 s each on 4 vCPUs (AMD EPYC, Intel Xeon).", "relaxations with a learned potential, and not DFT, 2 runs (173 atoms): 3 to 4 s each on one shared H100.", "r²SCAN relaxation and single point, in our DFT code (173 atoms): 518 s on 16 vCPUs (AMD EPYC).", "single points in HSE06, DD-PBE0, HISS, with the search for lower states, in our DFT code (173 atoms): 9,355 s on 32 vCPUs (Intel Xeon).", "HSE06 relaxation and single point, in our DFT code, 2 runs (173 atoms): 25 to 57 s each on one H100.", "r²SCAN force constants by finite differences, in our DFT code, 4 runs (171 to 173 atoms): 418 to 2,300 s each on 8 vCPUs (Intel Xeon).", "r²SCAN relaxation and single point, in our DFT code, 2 runs (173 atoms): 453 to 730 s each on 8 vCPUs (Intel Xeon).", "single points in HSE06, DD-PBE0, HISS, with the search for lower states, in our DFT code (173 atoms): 11,890 s on 16 vCPUs (Intel Xeon).", "HSE06 relaxation and single point, in our DFT code (173 atoms): 2,609 s on 16 vCPUs (AMD EPYC).", "single points in HSE06, DD-PBE0, HISS, with the search for lower states, in our DFT code (173 atoms): 40 s on one H100.", "the molecule O₂ in each method, in our DFT code (2 atoms): 88 s on one H200.", "r²SCAN relaxation and single point, in our DFT code (171 atoms): 17 s on one H200.", "single points in HSE06, DD-PBE0, HISS, with the search for lower states, in our DFT code (171 atoms): 40 s on one H200.", "HSE06 relaxation and single point, in our DFT code (171 atoms): 20 s on one H200.", "single points in r²SCAN, HSE06, DD-PBE0, HISS, with the search for lower states, in our DFT code (171 atoms): 133 s on one H200.", "single points in HSE06, with the search for lower states, in our DFT code (171 atoms): 36 s on one H200."]}